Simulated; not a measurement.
{"formula": "Ti2Te", "space_group": "Cmcm", "property": "relaxed structure and formation energy", "method": {"name": "r²SCAN", "program": "dft", "known_error": "On compounds other than oxides and halides in our tests, it missed measured formation enthalpies by 0.06 eV per atom and volumes by 1.6% on average. Its competing phases and elements may have used any of our builds. Put on one zero, their energies agreed within 0.13 meV per atom in nine of ten, but about one magnetic run in fifty ended in another state."}, "notes": ["A learned potential took the relaxation's first steps, and DFT finished it. No distortion of lower symmetry was looked for, except any that an order of spins or orbitals brings, so the crystal may be unstable against one.", "The values with spin–orbit coupling rest on a further run, with no atom moved. All the others leave it out.", "The hull is built from a list of measured and predicted phases of these elements, in the same method. Most of those were relaxed by a learned potential and then loosely by DFT, which in a few left the potential's cell as it was.", "In our tests the cohesive energies of 22 transition metals missed by 0.4 eV per atom on average, and a compound carries its elements' errors in proportion.", "The states at the Fermi level are averaged over about 0.1 eV.", "A label such as Ti1 counts that element's sites, in the structure's order.", "The formation energy is relative to ω-Ti (lower in r²SCAN than its usual form) and trigonal Te."], "structure": {"cell": {"a": 3.577, "b": 13.461, "c": 4.545}, "sites": [["Ti", "4c", 0, 0.0692, 0.25], ["Ti", "4c", 0, 0.7377, 0.25], ["Te", "4c", 0, 0.3987, 0.25]], "relaxed_in": "r²SCAN", "before_relaxation": {"source": "a calculated one from the Open Quantum Materials Database", "space_group": "Cmcm", "cell": {"a": 3.564, "b": 13.438, "c": 4.552}, "sites": [["Ti", "4c", 0, 0.0706, 0.25], ["Ti", "4c", 0, 0.7371, 0.25], ["Te", "4c", 0, 0.3994, 0.25]]}}, "values": {"formation_energy_eV_per_atom": -0.446, "energy_above_hull_meV_per_atom": 145, "cohesive_energy_eV_per_atom": 4.33, "band_gap_eV": 0.0, "states_at_fermi_level_per_eV_per_atom": 0.6, "unenhanced_sommerfeld_coefficient_mJ_per_K2_per_mol_of_atoms": 1.42, "density_g_per_cm3": 6.78, "volume_Å3_per_atom": 18.23, "magnetic_order": "none", "formation_energy_with_spin_orbit_eV_per_atom": -0.438, "band_gap_with_spin_orbit_eV": 0.0, "states_at_fermi_level_with_spin_orbit_per_eV_per_atom": 0.6, "dimensions_of_bonding": 3, "is_polar": false, "nearest_neighbours_Å": {"Ti–Te": 2.81, "Ti–Ti": 2.89}, "neighbours": {"Ti1": "6 Ti (2 at 2.89, 2 at 2.94 and 2 at 3.45 Å) and 6 Te (2 at 2.91 and 4 at 2.92 Å) [distorted TiTe₆ trigonal prism]", "Ti2": "4 Te (2 at 2.81 and 2 at 2.92 Å) and 8 Ti (2 at 2.89, 4 at 2.91 and 2 at 3.45 Å)", "Te": "10 Ti (2 at 2.81, 2 at 2.91 and 6 at 2.92 Å)"}, "lowest_mixture_of_other_formulas": [{"formula": "Ti5Te4", "space_group": "I4/m", "share_of_atoms": 0.75, "formation_energy_eV_per_atom": -0.788, "structure_is_from": "the Materials Project"}, {"formula": "Ti", "share_of_atoms": 0.25}], "energy_above_that_mixture_meV_per_atom": 145}, "notes_on_the_results": {"notes": ["Through its 6 Te, Ti1 shares faces with 4 Ti, edges with 11 Ti, and corners with 18 Ti (Ti–Te–Ti 120 to 178°). Through its 4 Te, Ti2 shares edges with 9 Ti, and corners with 18 Ti (Ti–Te–Ti 79 to 178°).", "Another structure of this formula, one built by analogy with a form of Hf₂Te, in space group C2/m, lies 112 meV per atom below the crystal. That structure has a formation energy of −0.557 eV per atom and 20.7 Å³ per atom, and is listed with 12 atoms in its primitive cell. On its own mesh of k-points, that structure's gap is zero in r²SCAN (a full calculation may find another magnetic order, and a gap that differs by about 1 eV).", "No lower state came from starting with parallel or opposed spins. The first, coarse run had moments, which died in the relaxation."]}, "run_times": {"relaxation_and_ground_state": ["The learned potential PET-MAD, first guess at the structure, which DFT may not use (6 atoms): 12 s on 4 vCPUs (AMD EPYC).", "r²SCAN single point, 11 runs: from 10 s (6 atoms, 288 k-points, light settings) to 37 s (6 atoms, 288 k-points, spin-polarised, light settings) on 4 vCPUs (Intel Xeon), summing to 3.7 min.", "r²SCAN single point (12 atoms, 144 k-points, spin-polarised, light settings): 6 s on 16 vCPUs (AMD EPYC).", "r²SCAN relaxation, 2 runs (6 atoms, 360 k-points, spin-polarised, 7 steps): 11 to 21 s each on 16 vCPUs.", "r²SCAN single point with band energies (6 atoms, 450 k-points, bands at 316 k-points): 4 s on 16 vCPUs (AMD EPYC).", "r²SCAN single point with density of states (6 atoms, 300 k-points, 2,400-point k-mesh for the density of states): 8 s on 16 vCPUs (AMD EPYC).", "r²SCAN+SOC single point with density of states (6 atoms, 300 k-points, 2,400-point k-mesh for the density of states): 16 s on 16 vCPUs (AMD EPYC).", "Together these used 33 vCPU-minutes."]}}